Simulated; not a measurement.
{"formula": "CuZn2In", "space_group": "P2_1/m", "property": "electric field gradients and quadrupole couplings", "method": {"name": "r²SCAN", "program": "dft", "known_error": "In our tests on 74 crystals, 83 quadrupole couplings of various elements lay typically 10% from the measured ones, and within 25% four times in five, though small ones can be far off."}, "notes": ["The gradients are for atoms at rest. Vzz is the tensor's principal value of largest size. A coupling is the size of eQVzz/h, for the isotope's tabulated quadrupole moment Q (Stone, IAEA, INDC(NDS)-0833, 2021).", "Spin–orbit coupling is left out, which can move the gradients at and beside In. In our tests it moved some heavy elements' by next to nothing, and Bi's in Bi₂Se₃ by over half."], "caution": "Some of these results are doubtful; see the notes after them.", "values": {"sites": {"Cu": {"Vzz_1e21_V_per_m2": -1.15, "asymmetry": 0.88, "Vzz_axis": "along b", "isotope": "63Cu", "quadrupole_coupling_size_MHz": 6.09, "highest_NQR_line_MHz": 3.41}, "Zn": {"Vzz_1e21_V_per_m2": 2.5, "asymmetry": 0.78, "isotope": "67Zn", "quadrupole_coupling_size_MHz": 7.38, "highest_NQR_line_MHz": 2.02}, "In": {"Vzz_1e21_V_per_m2": 14.5, "asymmetry": 0.86, "isotope": "115In", "quadrupole_coupling_size_MHz": 271, "highest_NQR_line_MHz": 42.4}}}, "structure": {"cell": {"a": 4.019, "b": 7.46, "c": 4.766, "beta": 113.86}, "sites": [["Cu", "2e", 0.235, 0.25, 0.4736], ["Zn", "4f", 0.3517, 0.5587, 0.7046], ["In", "2e", 0.9364, 0.25, 0.8827]], "relaxed_in": "r²SCAN", "starting_structure": "a calculated one from the Alexandria database"}, "ground_state": {"method": "r²SCAN", "program": "dft", "energy_above_hull_meV_per_atom": 111, "magnetic_order": "none"}, "notes_on_the_results": {"notes": ["By Löwdin's projections, Cu's d orbitals hold 9.79 electrons, and dxy + dx²−y² − (dxz + dyz)/2 − dz² is −0.03, with z along the axis of Vzz. These counts move charge from anions to cations, so they compare only between sites with like neighbours, and to about 0.03 electron. A positive imbalance makes Vzz more positive, but uneven p orbitals, which aren't counted, often outweigh it.", "At Zn and In, a coarser mesh of k-points may change the gradient by up to a quarter, or by 0.04 × 10²¹ V/m² where it is small.", "Where the asymmetry is near 1, Vzz's sign and axis say little."]}, "run_times": {"this_property": ["r²SCAN single point with electric field gradients, 2 runs (8 atoms): 28 s (1,568 k-points) and 41 s (3,094 k-points) on 16 vCPUs.", "r²SCAN single point (8 atoms, 700 k-points): 12 s on 16 vCPUs (AMD EPYC).", "Together these used 22 vCPU-minutes."]}}